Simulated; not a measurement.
{"formula": "TiSeS", "space_group": "P3m1", "property": "Bader charges", "method": {"name": "r²SCAN+rVV10, with Bader's analysis of the density", "program": "our DFT code", "known_error": "In our tests on over 100 crystals, our DFT code's and VASP's mean charges of an element differed by 0.01 e in the median, and by about 0.3 e at most, in perchlorates, where our DFT code's match a calculation with all the electrons."}, "notes": ["A Bader charge is not an oxidation state: in a salt it's usually smaller, and in an alloy it also counts how the atoms share the space.", "Our own script averages the atoms' charges, and gives any maximum of the density on a bond between two like atoms of a non-metal or metalloid to those atoms.", "Electrons between the atoms, as in an electride, count as an atom's unless the density has a maximum there."], "caution": "The crystal's structure or ground state is in some doubt; see the notes after the results.", "structure": {"cell": {"a": 3.476, "c": 5.932}, "sites": [["Ti", "1a", 0, 0, 0], ["Se", "1b", "1/3", "2/3", 0.268], ["S", "1c", "2/3", "1/3", 0.7752]], "relaxed_in": "r²SCAN+rVV10", "starting_structure": "a calculated one from the Materials Project"}, "values": {"mean_charges_e": {"Ti": 1.78, "Se": -0.8, "S": -0.97}, "mean_basin_volumes_Å3": {"Ti": 9.1, "Se": 27.6, "S": 25.4}}, "ground_state": {"method": "r²SCAN+rVV10", "program": "our DFT code", "energy_above_hull_meV_per_atom": 0, "magnetic_order": "none"}, "notes_on_the_results": {"notes": ["The remaining notes are on the crystal's structure and ground state.", "The ground state's bands, in r²SCAN+rVV10, touch or overlap only slightly, and that functional can close a real gap."]}, "run_times": {"this_property": ["Our DFT code, r²SCAN+rVV10 single point with Bader charges (3 atoms, 3,993 k-points): 26 s on 4 vCPUs (AMD EPYC)."]}}